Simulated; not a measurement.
{"formula": "HfRhAuZn", "space_group": "I-4m2", "property": "Mössbauer parameters", "of": {"nucleus": "197Au"}, "method": {"name": "r²SCAN", "program": "dft", "known_error": "Those of linear gold(I) were 11 to 38% too small, and those of square-planar gold(III) up to 1.9 mm/s off, most of all where the measured one is near zero."}, "notes": ["Spin–orbit coupling is left out, which can move the gradients at and beside Hf and Au. In our tests it moved some heavy elements' by next to nothing, and Bi's in Bi₂Se₃ by over half.", "The line was fitted to shifts from −1.47 to +2.45 mm/s, so one outside that range may be further off."], "structure": {"cell": {"a": 4.053, "c": 7.811}, "sites": [["Hf", "2a", 0, 0, 0], ["Rh", "2c", 0, 0.5, 0.25], ["Au", "2d", 0, 0.5, 0.75], ["Zn", "2b", 0, 0, 0.5]], "relaxed_in": "r²SCAN", "starting_structure": "a calculated one from the Alexandria database"}, "values": {"sites": {"Au": {"isomer_shift_mm_per_s": null, "quadrupole_splitting_mm_per_s": -0.17, "Vzz_1e21_V_per_m2": -1.64, "asymmetry": 0, "Vzz_axis": "along c"}}}, "ground_state": {"method": "r²SCAN", "program": "dft", "energy_above_hull_meV_per_atom": 75, "magnetic_order": "none"}, "notes_on_the_results": {"notes": ["The parameters are for atoms at rest. Velocities are for the γ ray of 77.3 keV. The splitting has the sign of eQVzz, for the ground level's tabulated quadrupole moment Q of +547 mb (Stone, IAEA, INDC(NDS)-0833, 2021).", "At Au the isomer shift comes out as +3.94 mm/s.", "By Löwdin's projections in the DFT code, Au's d orbitals hold 9.52 electrons, and dxy + dx²−y² − (dxz + dyz)/2 − dz² is −0.01, with z along the axis of Vzz. These counts move charge from anions to cations, so they compare only between sites with like neighbours, and to about 0.03 electron. A positive imbalance makes Vzz more positive, but uneven p orbitals, which aren't counted, often outweigh it.", "The isomer shift is against a source in Pt, from the density at the nucleus by a straight line that is fitted to the measured shifts of 12 sites. It misses those by nearly a fifth of their range, so the shift isn't given as a value."]}, "run_times": {"this_property": ["r²SCAN single point with electric field gradients (4 atoms, 16,000 k-points): 2.1 min on 4 vCPUs (Intel Xeon).", "r²SCAN single point with electric field gradients on a coarser k-mesh as a check (4 atoms, 6,400 k-points): 31 s on 4 vCPUs (Intel Xeon).", "r²SCAN single point (4 atoms, 3,456 k-points): 43 s on 4 vCPUs (Intel Xeon).", "Together these used 13 vCPU-minutes."]}}